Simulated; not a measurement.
{"step": "IrCp(CO)2* → IrCp(CO)* + CO*", "covered_by": "CO*, 9 in the cell, or 5.6 a nm²", "abbreviations": {"Cp": "cyclopentadienyl, C5H5"}, "face": "Ir(111)", "about": "Part of a network of reactions for the thermal atomic layer deposition of Ir on itself. The slab was cut from the crystal at rev-vdW-DF2's lattice (a = 3.859 Å), and is 11.1 Å thick, with its lowest 67% of atoms held. In rev-vdW-DF2's tests of this slab with Cl, CO and an adatom, a finer k-mesh than the energies' moved an energy of adsorption by up to 0.02 eV (1.0%), a wider cell (where the site was the same) by 0.05 eV (2.3%), and more held layers by 0.06 eV (2.9%), where the percentages are of those energies' mean size.", "method": "Plane-wave PAW DFT in our DFT code. rev-vdW-DF2 made the structures and vibrations, from starts that learned potentials proposed, and r²SCAN+rVV10, optB88-vdW and RPBE are single points on those structures. optB88-vdW is close kin to rev-vdW-DF2, so their agreement shows little. RPBE has no dispersion, so it binds large fragments too weakly, to the slab and to each other. A star marks what is adsorbed. Energies are electronic, with no zero-point energy unless they say so. PET-MAD ran with D3 dispersion. The slab is Ir150, with its lowest 100 atoms held, in a cell of 1.61 nm² by 30 Å, with a dipole correction. Its k-mesh is 2×2 shifted for structures and 3×3 shifted for energies, which are extrapolated from a Gaussian smearing of 0.2 eV. Each energy had a search for lower electronic states. rev-vdW-DF2's also tested for a magnet, and the other methods have spin only where it found one. In a bond or a structure the slab's atoms are marked (s) and the layer's (l), and z is from the slab's highest atom under the layer alone. Atoms count as bonded within 1.22 times the sum of their covalent radii plus 0.1 Å, and hollows of different stacking aren't told apart. Wavenumbers are with the slab held still, so by the reduced mass the stretch of a bond to one of its atoms is too low, by up to about half where that atom is much the lighter. The layer is held still too, so the stretch of a heavy atom's bond to one of its light atoms can be several times too low. The layer's copies are spectators, and whatever the equation names is added to them. Every structure has that same count, which stay whole on the slab but are arranged anew, and its energy is taken against the layer alone, as its own search arranged it, which needn't be the lowest way. What is added can squeeze the spectators into the rest of a small cell, which can cost more than on a wide face at this coverage. Only a metal atom that is added, bare or in a complex, may bond to spectators, and not if one of its ligands is their like. Any other bond to one counts as another species, and so as another step. Whether such a layer would form, or last at a process's temperature, isn't tested here. Each reactant and product is at its lowest found, in a cell of its own with the whole layer. But IrCp(CO)2* was sought by landing the free molecule, so a lower form may lie behind a barrier. A path may pass through such a form, and the values still count from the given one.", "the_layer_alone_in_rev-vdW-DF2": {"copies_by_their_bonds": {"C to 1 Ir": 9}}, "search": "The learned potential PET-MAD began 18 scans and 40 guesses with the bonds half made, tried tops in 80 further arrangements of the spectators, and refined the lowest. DFT tried 3 of its lowest paths, and a lower one may exist. Moves between sites, of the spectators too, are taken to be faster than the step.", "known_errors": ["Against 15 barriers of small molecules on Ru, Rh, Ir and NiAl, derived from measurements (three are those of functionals that match molecular beams, one of them RPBE), the mean absolute error was 0.41 eV (46% of the mean size) in rev-vdW-DF2, 0.50 (55%) in r²SCAN+rVV10, 0.35 (39%) in optB88-vdW and 0.16 (18%) in RPBE. On average rev-vdW-DF2 put the 7 from the gas 0.56 eV (77%) too low, the 5 splittings on the surface 0.29 eV (31%) too low and the 3 recombinations 0.28 eV (22%) too high. In rev-vdW-DF2, 29 differences between them of over 0.2 eV (0.87 on average) were 58% off, and 86% had the right sign. So rev-vdW-DF2 missed our pass mark (0.2 eV and 25%, with differences under 50% off and 85% right in sign). RPBE met it. Trends between faces are barely tested. No measured case had a halogen, a precursor or a large ligand, or was on Mo or a silicide.", "In all 26 whole reactions that were checked against tabulated enthalpies (of metal halides, carbonyls and RuO₄), all four methods put the way from the gaseous precursor to the film too far uphill, by a mean 1.6 to 1.9 eV a molecule (47% to 57% of the mean size). Their spread doesn't show this error, and how it's shared among the steps is unknown.", "That check is of clean faces. Among spectators only two values were checked, water's binding among O on Ru and CO's barrier to burning among O on Rh (with 0.44 of a layer, against the measured 0.5), and the mean absolute error was 0.18 eV (20% of the mean size) in rev-vdW-DF2, 0.33 (37%) in r²SCAN+rVV10, 0.18 (21%) in optB88-vdW and 0.27 (30%) in RPBE. These are too few for a pass.", "A lower arrangement may exist. A fragment that is no step's reactant has seldom had such a start.", "Of 161 random states and tops on covered faces, a search twice as long from another seed found one lower by over 0.1 eV for 29 (18%), by 1.12 eV at most, and only a higher one for 25. It found one for 1 of the 2 that had none.", "In 14 random cases with no spin in the narrower cells, VASP's r²SCAN+rVV10 gave the saddles' heights over their two ends within 0.008 eV of this program's on average (1.0% of their mean size), and 0.04 eV at worst."], "outcome": "The top is a saddle that was converged on DFT's forces, with a negative curvature along its mode. DFT relaxations from its two sides gave the structures before and after it. Those could stop at 0.05 eV/Å, so either may be a shelf and no true minimum.", "top_above_the_reactants_eV": {"covered": {"r²SCAN+rVV10": 0.2, "optB88-vdW": 0.18, "RPBE": 0.24}, "clean": {"rev-vdW-DF2": 0.32, "r²SCAN+rVV10": 0.3, "optB88-vdW": 0.27, "RPBE": -0.06}}, "top_above_the_free_molecule_eV": {"covered": {"r²SCAN+rVV10": -2.87, "optB88-vdW": -2.23, "RPBE": 0.76, "signs": "differ, but only by RPBE's"}, "clean": {"rev-vdW-DF2": -3.23, "r²SCAN+rVV10": -3.79, "optB88-vdW": -3.18, "RPBE": -1.43}}, "rise_of_the_top_from_the_clean_face_eV": {"r²SCAN+rVV10": 0.91, "optB88-vdW": 0.96, "RPBE": 2.19, "signs": "agree"}, "entrance": "PET-MAD pressed the molecule through the layer onto the slab and lifted it off in several ways, and DFT relaxed only the highest point of the lowest one or two, with the height of its centre held and springs that keep its bonds from stretching far, which can raise it. A point whose layer then moved by over 0.8 Å is passed over, so the easiest way in may be lower. It lay 4.6 Å from the slab, and at -0.28 eV against the free molecule in rev-vdW-DF2. So no clear barrier over the gas was seen, but the potential may hide one further in.", "rates": {"about": "By transition-state theory, at kT/h over the highest in free energy of the top and the two sides, with no tunnelling, diffusion or count of equivalent paths. Where two fragments meet, a constant is per site, and is to be multiplied by both coverages. The adsorbate's atoms vibrate harmonically on a rigid slab, with imaginary modes and those under 50 cm⁻¹ raised to that, which understates the entropy of what is loosely bound. They leave out the layer's own vibrations and the entropy of its arrangements. The products apart have no energy here, so no rise to them is counted.", "°C": [200, 300, 400], "forward": {"rev-vdW-DF2_zero_point_change_to_the_top_eV": 0.01, "rev-vdW-DF2_prefactor_over_the_top_at_300_°C_per_s": "3.2e+12", "log10_rate_constant_per_s": {"rev-vdW-DF2": [10.2, 10.6, 10.9], "r²SCAN+rVV10": [10.3, 10.7, 11.0], "optB88-vdW": [10.5, 10.8, 11.1], "RPBE": [9.9, 10.4, 10.7], "range": [0.6, 0.4, 0.4], "range_without_RPBE": [0.3, 0.2, 0.2]}}, "from_the_gas": {"about": "Of an ideal gas that is trapped at every collision, and then either leaves or takes this step, on 15 sites a nm². It assumes a free way to where the path begins, which may be a ready hole in the layer, so the real chance may be orders of magnitude lower.", "collisions_per_site_and_s_at_10_Pa": [4600.0, 4100.0, 3800.0], "log10_chance_per_collision_if_the_way_in_is_free": {"rev-vdW-DF2": [0.0, 0.0, 0.0], "r²SCAN+rVV10": [0.0, 0.0, 0.0], "optB88-vdW": [0.0, 0.0, 0.0], "RPBE": [-15.6, -14.2, -13.1], "range": [15.6, 14.2, 13.1], "range_without_RPBE": [0.0, 0.0, 0.0]}}}, "in_rev-vdW-DF2": {"apart": {"IrCp(CO)2*": "Ir to 3 Ir; C to 1 Ir (×5)"}, "along_the_path": {"before": {"eV_against_the_top_on_the_structures_mesh": -0.25, "parting_Ir1–C14_Å": 2.08, "bonded": "Ir to 3 Ir; C to 1 Ir (×5)"}, "top": {"eV_against_the_top_on_the_structures_mesh": 0.0, "parting_Ir1–C14_Å": 3.05, "bonded": "Ir to 3 Ir; C to 1 Ir (×5)"}, "after": {"eV_against_the_top_on_the_structures_mesh": -0.13, "parting_Ir1–C14_Å": 3.39, "bonded": "Ir to 3 Ir; C to 1 Ir (×5)"}}, "at_the_top": {"bonds_to_the_slab_Å": {"Ir1–Ir(s)": [2.53, 2.57, 2.95], "C2–Ir(s)": [2.14], "C4–Ir(s)": [2.2], "C6–Ir(s)": [2.21], "C10–Ir(s)": [2.17], "C14–Ir(s)": [1.85]}, "own_bonds_Å": {"C2–C4": 1.49, "C4–C6": 1.44, "Ir1–C8": 2.06, "C6–C8": 1.52, "C2–C10": 1.5, "C8–C10": 1.51, "Ir1–C12": 1.87, "C12–O13": 1.16, "C14–O15": 1.16}, "bader_charge_e": -0.13, "bader_charges_e": {"Ir1": 0.28, "C2": -0.09, "C4": -0.09, "C6": -0.08, "C8": -0.07, "C10": -0.08, "C12": 0.93, "O13": -1.07, "C14": 0.94, "O15": -1.09}, "work_function_eV": {"the_layer_alone": 6.1, "with_it": 5.83}, "wavenumbers_cm-1": "45i 60 85 94 100 117 130 168 230 264 328 339 372 414 428 469 483 485 498 602 646 735 753 848 872 915 932 938 959 979 1011 1045 1054 1171 1211 1226 1292 1308 1956 1983 2906 3025 3038 3049 3083", "to_the_nearest_spectators_Å": ["H3–C(l) 2.58", "H3–C(l) 2.61", "C14–C(l) 2.91"], "structure_Å": "Ir1 0.00 0.00 1.87; C2 4.10 0.87 1.85; H3 4.80 1.41 2.49; C4 4.12 -0.62 1.95; H5 5.02 -1.16 2.25; C6 2.79 -1.11 2.19; H7 2.60 -2.10 2.61; C8 1.93 0.07 2.59; H9 1.91 0.14 3.70; C10 2.65 1.24 1.97; H11 2.44 2.23 2.40; C12 -0.72 0.26 3.57; O13 -1.13 0.40 4.64; C14 -2.60 -1.59 1.81; O15 -2.92 -1.88 2.89; Ir(s) 1.89 1.19 -0.07; Ir(s) 0.57 -1.26 -0.25; Ir(s) -0.82 1.22 -0.24; Ir(s) 4.57 1.15 -0.22; Ir(s) 3.25 -1.24 0.03; Ir(s) -2.20 -1.22 0.04; C(l) 7.21 0.86 1.78; C(l) 5.63 3.78 1.78; C(l) -3.52 1.17 1.78"}}, "notes": ["The two faces' tops are bound in unlike ways, so their difference includes a change of path.", "Where a top lies below the reactants or the products, the barrier is only the rise to the higher of those.", "In RPBE the reactant lies above the free molecule at this structure, so barriers and rates from that state mean little there."], "doubts": ["Some of these results are doubtful; see the notes after them."], "notes_on_the_results": {"doubts": ["IrCp(CO)2* has a ring that lies on the surface, and holds its Ir by only one carbon, so it's well on the way to splitting.", "IrCp(CO)2* on the clean face has a ring that lies on the slab, and holds its Ir by only one carbon, so it's well on the way to splitting."]}, "run_times": ["a search for a fragment's layers with the learned potential PET-MAD (212 atoms): 5,103 s on 16 vCPUs (AMD EPYC).", "anneals by molecular dynamics, and relaxations with a learned potential, and not DFT (168 atoms): 141 s on one shared H100.", "relaxations with a learned potential, and not DFT (168 atoms): 1 s on one shared H100.", "rev-vdW-DF2 relaxation of a slab in our DFT code, 4 runs (168 atoms): 200 to 463 s each on 16 vCPUs (AMD EPYC, Intel Xeon).", "a run of our DFT code that needed more memory, 3 runs (168 to 183 atoms): 341 to 694 s each on 16 vCPUs (Intel Xeon).", "rev-vdW-DF2 single point on a slab in our DFT code, with a search for lower electronic states, 3 runs (168 to 183 atoms): 722 to 1,028 s each on 32 vCPUs (AMD EPYC, Intel Xeon).", "a search for a fragment's poses with the learned potential PET-MAD (165 atoms): 2,507 s on 16 vCPUs (AMD EPYC).", "a search for a step's saddles with the learned potential PET-MAD, 2 runs (165 to 183 atoms): 2,650 to 3,074 s each on 16 vCPUs (AMD EPYC).", "a search for a fragment's poses among spectators with the learned potential PET-MAD (183 atoms): 1,578 s on 16 vCPUs (Intel Xeon).", "rev-vdW-DF2 search for a saddle and its ends in our DFT code, with the learned potential PET-MAD choosing the steps (183 atoms): 8,843 s on 16 vCPUs (AMD EPYC).", "r²SCAN+rVV10 single point on a slab in our DFT code, with a search for lower electronic states, 2 runs (168 to 183 atoms): 980 to 2,441 s each on 16 vCPUs (Intel Xeon).", "optB88-vdW single point on a slab in our DFT code, with a search for lower electronic states, 2 runs (168 to 183 atoms): 270 to 694 s each on 16 vCPUs (AMD EPYC, Intel Xeon).", "RPBE single point on a slab in our DFT code, with a search for lower electronic states, 2 runs (168 to 183 atoms): 215 to 236 s each on 16 vCPUs (AMD EPYC).", "rev-vdW-DF2 single point on a slab in our DFT code, with a search for lower electronic states (168 atoms): 275 s on 16 vCPUs (Intel Xeon).", "rev-vdW-DF2 force constants of an adsorbate by finite differences in our DFT code, 3 runs (183 atoms): 1,927 to 6,021 s each on 16 vCPUs (AMD EPYC, Intel Xeon)."]}